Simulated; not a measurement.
{"formula": "Sr2Ir3Sn", "space_group": "R-3m", "property": "Bader charges", "method": {"name": "r²SCAN, with Bader's analysis of the density", "program": "our DFT code", "known_error": "In our tests on over 100 crystals, our DFT code's and VASP's mean charges of an element differed by 0.01 e in the median, and by about 0.3 e at most, in perchlorates, where our DFT code's match a calculation with all the electrons."}, "notes": ["A Bader charge is not an oxidation state: in a salt it's usually smaller, and in an alloy it also counts how the atoms share the space.", "Our own script averages the atoms' charges, and gives any maximum of the density on a bond between two like atoms of a non-metal or metalloid to those atoms.", "Electrons between the atoms, as in an electride, count as an atom's unless the density has a maximum there.", "The values leave out spin–orbit coupling."], "caution": "The crystal's structure or ground state is in some doubt; see the notes after the results.", "values": {"mean_charges_e": {"Sr": 1.32, "Ir": -0.99, "Sn": 0.33}, "mean_basin_volumes_Å3": {"Sr": 16.7, "Ir": 23.4, "Sn": 19.2}}, "structure": {"cell": {"a": 5.708, "c": 13.059}, "sites": [["Sr", "6c", 0, 0, 0.3769], ["Ir", "9d", 0.5, 0, 0.5], ["Sn", "3a", 0, 0, 0]], "relaxed_in": "r²SCAN", "starting_structure": "a calculated one from the Alexandria database"}, "ground_state": {"method": "r²SCAN", "program": "our DFT code", "energy_above_hull_meV_per_atom": 110, "magnetic_order": "none"}, "notes_on_the_results": {"notes": ["The remaining notes are on the crystal's structure and ground state.", "Spin–orbit coupling takes the ground state's density of states at the Fermi level from 0.61 to 0.92 per eV per atom. So large a change may come from a sharp peak, and is then unreliable."]}, "run_times": {"this_property": ["Our DFT code, r²SCAN single point with Bader charges (6 atoms, 9×9×9 k-mesh): 18 s on 4 vCPUs (Intel Xeon)."]}}